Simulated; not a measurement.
{"formula": "Hf2CuAl3", "space_group": "Cm", "property": "optical response and colour of a metal", "method": {"name": "r²SCAN", "program": "dft", "known_error": "In our tests on 21 metals, its reflectance near 633 nm missed the measured one by 4 percentage points in the median, but by 19 to 28 in copper, TiN and AuAl₂, and in an earlier test by 38 in VN."}, "notes": ["The spectrum is that of independent particles, without local fields or spin–orbit coupling. The free electrons' damping isn't calculated, but taken as 0.1 eV. The transitions between bands are smeared by 0.1 eV, and their lifetimes, which would smooth peaks and dips, are left out.", "A reflectance is a flat surface's at normal incidence, and the colour is that of its mirror reflection in daylight. They and ε are means over polarisations. The film is free-standing and has that mean ε, and the sunlight is AM1.5G. The sphere is far smaller than the wavelength, and a value for a range is a mean over photon energy.", "The lowest plasmon is taken as the first energy at which ε₁ rises through zero with an ε₂ under 2, or under 5 if that zero is sharp. The strongest peak of energy loss can lie far higher. Over 8 eV ε₁ often grazes zero, so the plasmon can be many eV wide, and another zero could have counted. Its energy hasn't been tested against measurement."], "values": {"unscreened_plasma_energy_of_free_electrons_eV": 3.46, "least_unscreened_plasma_energy_over_polarisations_eV": 2.63, "polarisation_of_plasmon_and_onset": "in the direction in which the crystal conducts best", "lowest_plasmon_eV": 16.7, "interband_onset_eV": null, "reflectance_percent": {"450 nm": 47, "550 nm": 49, "633 nm": 49, "650 nm": 49}, "permittivity_at_633_nm": {"ε1": 6.2, "ε2": 19}, "interband_ε2": {"0.5 eV": 51, "0.75 eV": 36, "1 eV": 30, "1.25 eV": 23, "1.5 eV": 20, "2 eV": 19, "3 eV": 15, "5 eV": 12}, "colour_CIELAB": {"L*": 75, "a*": 0, "b*": 2, "C*": 2}, "sunlight_absorbed_by_an_opaque_piece_percent": 47, "daylight_through_a_10_nm_film_percent": 24, "width_of_hyperbolic_range_eV": 0.0, "absorption_of_a_small_sphere_in_water_um2_per_um3": {"400 to 700 nm": 13, "700 to 1350 nm": 5.6}, "mean_interband_ε2_from_800_to_2500_nm": 30}, "structure": {"cell": {"a": 9.763, "b": 4.279, "c": 6.3, "beta": 129.89}, "sites": [["Hf", "2a", 0, 0, 0], ["Hf", "2a", 0.0492, 0, 0.5441], ["Cu", "2a", 0.3544, 0, 0.5576], ["Al", "2a", 0.359, 0, 0.1368], ["Al", "2a", 0.6748, 0, 0.9347], ["Al", "2a", 0.6998, 0, 0.4206]], "relaxed_in": "r²SCAN", "starting_structure": "a guess, made by putting other elements into another crystal's structure, and relaxing or resizing it with learned potentials"}, "ground_state": {"method": "r²SCAN", "program": "dft", "energy_above_hull_meV_per_atom": 56, "magnetic_order": "none"}, "notes_on_the_results": {"notes": ["The free electrons' plasma energy is 3.46 eV (4.5 at 3° from c, 3.0 nearly perpendicular to the bc plane and 2.6 along b). The plasmon is given for light polarised in the direction in which the crystal conducts best. That polarisation's ε₁ first rises through zero at 1.68 eV, but with an ε₂ of 19 that is too damped to count as a plasmon. The lowest zero that is sharp, or has little loss, is the plasmon at 16.70 eV.", "For light polarised in the direction in which the crystal conducts best, the ε₂ of the transitions between bands is already over 1 at 0.3 eV, the lowest energy that is looked at, so no onset is given. A clear window, in which it stays under 1 just above the plasmon, is looked for only where the plasmon lies under 5 eV.", "At 633 nm, depending on the polarisation, the reflectance runs from 47 to 52%, a contrast of 4 points by the unrounded values.", "The absorption of a small sphere of it in water has no strong, clear peak between 0.5 and 5 eV, but rises to 43 μm² per μm³ by 5 eV. The sphere's plasmon needs ε₁ near −3.5 and a small ε₂.", "From 0.49 eV to 1.68 eV, ε₁ is negative for one polarisation and positive for another, and that is the widest of several such stretches. But to count as hyperbolic it has to be larger in size than ε₂ in both, and no such range is 0.05 eV wide. Within that stretch it comes nearest at 1.27 eV, where ε is −5.5 + 23i along c and 5.2 + 22i along b.", "The remaining notes are on the crystal's structure and ground state.", "The crystal lies 56 meV per atom above another structure of this formula, one from the Materials Project in space group R-3m."]}, "run_times": {"this_property": ["r²SCAN single point with independent-particle optics (6 atoms, 600 k-points, 300-point k-mesh for the optics, 82 bands, k·p interpolation between the k-points): 2.1 min on 4 vCPUs (Intel Xeon)."]}}